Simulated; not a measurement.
{"material": "amorphous Ta₀.₆Nb₀.₄O₂.₅ on Si₃Ge", "family": "amorphous insulators on silicon, germanium and other cubic channels", "design": {"channel": "Si3Ge", "host": "Ta", "guest": "Nb", "share": 0.4, "nitrogen": 0}, "what": "one cell of amorphous Ta₀.₆Nb₀.₄O₂.₅", "formula": "Nb11Ta17O70", "method": "Quenched from the melt with the learned potential PET-MAD, which also gave the vibrations, and relaxed with its cell in r²SCAN (our DFT code). The gap with vibrations is from one snapshot, so its difference from the gap at rest is noisy. A gap is at Γ. It passes over one filled level for every 20 anions, and up to as many empty ones that are spread over fewer than ten atoms. The optical permittivity is from r²SCAN in VASP.", "check_against_measurements": {"summary": "This method failed its check, against internal photoemission from one group on 12 channels and photoemission from seven groups on silicon. Between channels, a change in the insulator's conduction edge over the channel's valence edge was 0.68 eV off (root mean square), where 0.5 was allowed and predicting no change gives 0.70. A change of insulator was 0.69 eV off for electrons, against 0.64, and 0.87 for holes, against 0.92. Without silica, both were about twice as far off as predicting no change. Against internal photoemission, the conduction edges of insulators other than silica lay 0.5 eV too low on silicon, on average, and 0.5 eV too high on germanium. Barriers for holes were 0.7 eV too high on average, and Al₂O₃'s and HfO₂'s on silicon 0.9 to 2.3 eV too high. Nine of the alloy channels weren't compared, SiGe among them. The channel's gap, which the barrier for electrons subtracts, is unchecked, as are the density, the permittivity and the bonds.", "properties": {}}, "caveats": ["By our own rule, a cell is partly crystallised if its cations' strongest Bragg peak is over half a perfect crystal's. Glassy ones have 0.15 to 0.4 of it, and some lie between.", "The hybrid's gaps of these glasses can miss those of real films by about 2 eV either way. Silica's is 9.9 eV against a measured 8.9 (Afanas'ev and Stesmans, 2000)."], "quench_ps": 14.4, "partly_crystallised": false, "density_g_cm3": 4.86, "optical_permittivity_zz": 3.557, "gap_ev": {"r2scan": 3.77, "hse06": 4.827, "dielectric_dependent_pbe0": 5.883, "dielectric_dependent_pbe0_with_vibrations": 5.62}, "cations": {"Nb": {"anions_around": 5.636, "median_bond_angstrom": 1.945}, "Ta": {"anions_around": 5.235, "median_bond_angstrom": 1.936}}, "largest_force_left_ev_angstrom": 0.023, "structure_from_learned_potential": {"lattice_angstrom": [[12.105, 0.0, 0.0], [0.0, 12.105, 0.0], [0.0, 0.0, 12.105]], "sites_fractional": [["O", 0.8048, 0.4786, 0.0972], ["Nb", 0.5487, 0.7036, 0.6865], ["Nb", 0.2473, 0.4396, 0.9705], ["O", 0.0203, 0.5769, 0.76], ["Ta", 0.7054, 0.7187, 0.9408], ["Ta", 0.5364, 0.4687, 0.8903], ["O", 0.1427, 0.5445, 0.9432], ["O", 0.8174, 0.6212, 0.9037], ["O", 0.6532, 0.3889, 0.958], ["O", 0.185, 0.2942, 0.973], ["O", 0.2812, 0.0447, 0.4564], ["O", 0.0585, 0.4581, 0.5006], ["O", 0.987, 0.6909, 0.3062], ["O", 0.4338, 0.5681, 0.1924], ["O", 0.8473, 0.2579, 0.0923], ["Ta", 0.581, 0.6474, 0.1561], ["O", 0.3149, 0.2549, 0.5676], ["O", 0.4448, 0.7582, 0.0838], ["O", 0.9525, 0.388, 0.2406], ["Nb", 0.8313, 0.0715, 0.5082], ["O", 0.3903, 0.7093, 0.6826], ["Ta", 0.3219, 0.6659, 0.5436], ["O", 0.0922, 0.8116, 0.1497], ["O", 0.8522, 0.5177, 0.3799], ["O", 0.9661, 0.1068, 0.1851], ["O", 0.8669, 0.9232, 0.4842], ["O", 0.1481, 0.0764, 0.8631], ["O", 0.5934, 0.5984, 0.9936], ["O", 0.1809, 0.6245, 0.5955], ["Ta", 0.7666, 0.5869, 0.5044], ["O", 0.6052, 0.7571, 0.8276], ["Ta", 0.08, 0.6613, 0.1883], ["O", 0.9752, 0.0713, 0.5842], ["Ta", 0.5578, 0.0048, 0.6412], ["O", 0.4145, 0.0117, 0.7053], ["O", 0.8704, 0.5283, 0.6], ["O", 0.7968, 0.8486, 0.9087], ["Ta", 0.0754, 0.3961, 0.36], ["Nb", 0.9827, 0.5828, 0.9139], ["O", 0.9976, 0.7468, 0.9117], ["O", 0.1948, 0.0317, 0.6444], ["Ta", 0.8089, 0.3625, 0.9902], ["Nb", 0.9471, 0.8891, 0.8936], ["O", 0.6491, 0.4878, 0.4675], ["Ta", 0.78, 0.1421, 0.7707], ["O", 0.2976, 0.8101, 0.4928], ["O", 0.3182, 0.8655, 0.278], ["Ta", 0.3777, 0.7366, 0.2134], ["O", 0.682, 0.6605, 0.6161], ["O", 0.8301, 0.1333, 0.3686], ["Ta", 0.7938, 0.4556, 0.2527], ["O", 0.0868, 0.861, 0.4334], ["O", 0.7923, 0.2622, 0.8603], ["O", 0.9922, 0.6047, 0.0777], ["O", 0.9925, 0.9577, 0.0217], ["O", 0.8069, 0.1881, 0.63], ["Ta", 0.4942, 0.4665, 0.493], ["Nb", 0.0615, 0.0508, 0.7097], ["O", 0.3094, 0.613, 0.3852], ["O", 0.9338, 0.4323, 0.9239], ["O", 0.5095, 0.3504, 0.592], ["O", 0.3217, 0.196, 0.7546], ["O", 0.2249, 0.3668, 0.3442], ["O", 0.0313, 0.9043, 0.76], ["Nb", 0.9014, 0.226, 0.2561], ["O", 0.2428, 0.6528, 0.181], ["Ta", 0.9349, 0.8012, 0.4139], ["Nb", 0.1882, 0.2181, 0.8339], ["O", 0.3516, 0.4836, 0.5924], ["Nb", 0.3363, 0.103, 0.5965], ["Ta", 0.3688, 0.353, 0.6842], ["Ta", 0.2243, 0.9188, 0.3922], ["O", 0.427, 0.4284, 0.3603], ["O", 0.756, 0.3121, 0.2813], ["O", 0.6408, 0.071, 0.7639], ["O", 0.1462, 0.9952, 0.269], ["Nb", 0.3034, 0.4959, 0.2722], ["O", 0.9232, 0.8946, 0.2755], ["O", 0.0725, 0.2202, 0.7336], ["Ta", 0.0252, 0.9564, 0.1826], ["O", 0.1232, 0.5244, 0.2748], ["O", 0.9798, 0.7105, 0.5462], ["O", 0.5621, 0.852, 0.6271], ["O", 0.7977, 0.7202, 0.4273], ["Nb", 0.0284, 0.58, 0.6046], ["O", 0.2661, 0.4362, 0.1252], ["O", 0.4864, 0.6244, 0.5273], ["O", 0.6632, 0.5479, 0.2406], ["O", 0.4788, 0.3529, 0.8021], ["O", 0.5559, 0.558, 0.7679], ["O", 0.2591, 0.3933, 0.7974], ["O", 0.4829, 0.0908, 0.5328], ["O", 0.6898, 0.0282, 0.5472], ["O", 0.5259, 0.7336, 0.2766], ["O", 0.0191, 0.2471, 0.363], ["O", 0.8933, 0.0474, 0.8117], ["O", 0.396, 0.4906, 0.9544], ["O", 0.6906, 0.7493, 0.0953]]}, "structure_after_r2scan": {"lattice_angstrom": [[12.163, -0.106, -0.177], [-0.106, 12.4, 0.294], [-0.177, 0.294, 11.833]], "sites_fractional": [["O", 0.8048, 0.4738, 0.0914], ["Nb", 0.5504, 0.7045, 0.6773], ["Nb", 0.2443, 0.4389, 0.9643], ["O", 0.0186, 0.5843, 0.7598], ["Ta", 0.7067, 0.7132, 0.9431], ["Ta", 0.5357, 0.4704, 0.8897], ["O", 0.1429, 0.5446, 0.9391], ["O", 0.8197, 0.6238, 0.9069], ["O", 0.6575, 0.3905, 0.9481], ["O", 0.1818, 0.2954, 0.9748], ["O", 0.2919, 0.034, 0.461], ["O", 0.0462, 0.4557, 0.5056], ["O", 0.0006, 0.6989, 0.3172], ["O", 0.4245, 0.5591, 0.1874], ["O", 0.8537, 0.261, 0.0919], ["Ta", 0.5684, 0.6363, 0.1555], ["O", 0.3228, 0.252, 0.5638], ["O", 0.446, 0.7484, 0.0974], ["O", 0.9511, 0.3914, 0.2449], ["Nb", 0.8325, 0.0639, 0.5076], ["O", 0.3892, 0.7014, 0.6844], ["Ta", 0.321, 0.6595, 0.5463], ["O", 0.0868, 0.8178, 0.1491], ["O", 0.8398, 0.5288, 0.3687], ["O", 0.9743, 0.1113, 0.1901], ["O", 0.8744, 0.9208, 0.4926], ["O", 0.1492, 0.0781, 0.8691], ["O", 0.5888, 0.5932, 0.9896], ["O", 0.1793, 0.6127, 0.5888], ["Ta", 0.7631, 0.595, 0.4952], ["O", 0.6085, 0.7502, 0.8226], ["Ta", 0.0833, 0.6707, 0.193], ["O", 0.9762, 0.0798, 0.5813], ["Ta", 0.5596, 0.0049, 0.6432], ["O", 0.4185, 0.0169, 0.7126], ["O", 0.8648, 0.5355, 0.5963], ["O", 0.7964, 0.8433, 0.9086], ["Ta", 0.0716, 0.3978, 0.3666], ["Nb", 0.9829, 0.5894, 0.9183], ["O", 0.9964, 0.75, 0.9107], ["O", 0.1952, 0.0428, 0.6455], ["Ta", 0.812, 0.3634, 0.9826], ["Nb", 0.9438, 0.8894, 0.8914], ["O", 0.6433, 0.4978, 0.4666], ["Ta", 0.7811, 0.1439, 0.7689], ["O", 0.2942, 0.8009, 0.4919], ["O", 0.3257, 0.8604, 0.2794], ["Ta", 0.3797, 0.7297, 0.2336], ["O", 0.6809, 0.6715, 0.6043], ["O", 0.8306, 0.1233, 0.3621], ["Ta", 0.7875, 0.4498, 0.2485], ["O", 0.0912, 0.8723, 0.4366], ["O", 0.7968, 0.2614, 0.8574], ["O", 0.9967, 0.6058, 0.0819], ["O", 0.9884, 0.9636, 0.017], ["O", 0.8052, 0.1833, 0.6217], ["Ta", 0.4906, 0.4723, 0.4935], ["Nb", 0.0642, 0.0572, 0.7113], ["O", 0.323, 0.6203, 0.3767], ["O", 0.9335, 0.44, 0.9202], ["O", 0.5086, 0.3562, 0.5962], ["O", 0.3215, 0.1976, 0.759], ["O", 0.2202, 0.3697, 0.3533], ["O", 0.0287, 0.9119, 0.759], ["Nb", 0.9058, 0.2266, 0.258], ["O", 0.2417, 0.6583, 0.179], ["Ta", 0.9392, 0.8073, 0.415], ["Nb", 0.1894, 0.2189, 0.8382], ["O", 0.3494, 0.4818, 0.59], ["Nb", 0.3401, 0.1043, 0.5989], ["Ta", 0.3689, 0.3492, 0.6854], ["Ta", 0.2303, 0.9172, 0.3908], ["O", 0.4208, 0.4287, 0.3623], ["O", 0.7621, 0.3062, 0.287], ["O", 0.6432, 0.0711, 0.7661], ["O", 0.1588, 0.9943, 0.2584], ["Nb", 0.296, 0.4943, 0.2685], ["O", 0.9268, 0.9001, 0.2729], ["O", 0.0748, 0.2218, 0.7316], ["Ta", 0.0283, 0.9645, 0.1785], ["O", 0.1235, 0.5296, 0.283], ["O", 0.985, 0.7146, 0.5502], ["O", 0.5488, 0.8552, 0.6262], ["O", 0.802, 0.7282, 0.4174], ["Nb", 0.0252, 0.5804, 0.604], ["O", 0.2566, 0.4354, 0.1268], ["O", 0.4853, 0.626, 0.5304], ["O", 0.6486, 0.5223, 0.2277], ["O", 0.4742, 0.353, 0.8083], ["O", 0.5559, 0.5565, 0.7616], ["O", 0.2565, 0.3895, 0.7943], ["O", 0.4881, 0.096, 0.5343], ["O", 0.6927, 0.0176, 0.5519], ["O", 0.53, 0.7064, 0.2912], ["O", 0.0197, 0.2477, 0.3709], ["O", 0.8913, 0.0471, 0.8101], ["O", 0.3935, 0.484, 0.9538], ["O", 0.6859, 0.7348, 0.0988]]}, "run_times": ["r²SCAN and HSE06 on the channel's crystal in our DFT code (8 atoms): 120 s on 16 vCPUs (Intel Xeon).", "melt, quench and vibrations of the glass with PET-MAD, 6 runs (98 atoms): 1,461 to 2,230 s each on 4 vCPUs (AMD EPYC).", "r²SCAN relaxation of the glass in our DFT code, 6 runs (98 atoms): 199 to 407 s each on 16 vCPUs (AMD EPYC).", "levels of the glass in our DFT code, once with HSE06 and twice with dielectric-dependent PBE0, 6 runs (98 atoms): 219 to 662 s each on 16 vCPUs (AMD EPYC, Intel Xeon).", "melt and quench of the insulator on the channel with PET-MAD, 10 runs (216 atoms): 791 to 1,218 s each on 16 vCPUs (AMD EPYC, Intel Xeon).", "r²SCAN relaxation of the stack in our DFT code, 10 runs (216 atoms): 225 to 637 s each on 16 vCPUs (AMD EPYC, Intel Xeon)."]}